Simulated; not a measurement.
{"formula": "CaBi2RuO8", "space_group": "P2/m", "property": "Mössbauer parameters", "of": {"nucleus": "99Ru"}, "method": {"name": "r²SCAN", "program": "dft", "known_error": "These runs use the DFT code's usual PAW data, as the ground state did."}, "notes": ["The parameters are for atoms at rest. Velocities are for the γ ray of 89.4 keV. The coupling is eQVzz, for the excited level's tabulated quadrupole moment Q of +231 mb (Stone, IAEA, INDC(NDS)-0833, 2021).", "The hyperfine field rests on the calculated magnetic order, leaves out its orbital and dipolar parts, which can be as large, and isn't given as a value. In our tests on two oxides, with parallel spins, it was 0.9 and 2.9 times the measured one.", "The isomer shift is against Ru metal, from the density at the nucleus by a straight line that is fitted to the measured shifts of 11 sites. Four of those are complex ions, which we calculated in salts of our own choice. We haven't compared this nucleus's calculated couplings with measured ones.", "Spin–orbit coupling is left out, which can move the gradients at and beside Bi. In our tests it moved some heavy elements' by next to nothing, and Bi's in Bi₂Se₃ by over half.", "The gradients are those of the magnetic state, whose order, uneven filling of the orbitals or slight distortion can give a site a gradient or an asymmetry that the structure's symmetry forbids.", "The gradient at Ru depends on how its open d shell is filled, which spin–orbit coupling, left out here, can change. In our tests on four salts of Fe with nearly degenerate d orbitals, the splittings were mostly 1.6 to 3 times too large.", "The remaining notes are on the crystal's structure and ground state.", "Without a U, r²SCAN can turn an insulating oxide or halide with moments into a metal.", "The magnetic orders were compared without spin–orbit coupling, which is strong on Ru, and can change which is lowest.", "r²SCAN can give a metal moments that are too large, or that the real one lacks, and can choose the wrong order."], "structure": {"cell": {"a": 4.887, "b": 6.739, "c": 4.892, "beta": 91.77}, "sites": [["Ca", "1a", 0, 0, 0], ["Bi", "2l", 0.5, 0.2537, 0.5], ["Ru", "1b", 0, 0.5, 0], ["O", "2m", 0.3157, 0, 0.6806], ["O", "2n", 0.2836, 0.5, 0.7112], ["O", "4o", 0.1905, 0.2832, 0.1867]], "relaxed_in": "r²SCAN", "starting_structure": "a calculated one from the Alexandria database"}, "values": {"sites": {"Ru": {"isomer_shift_mm_per_s": -0.07, "quadrupole_coupling_mm_per_s": 0.74, "Vzz_1e21_V_per_m2": 9.61, "asymmetry": 0.46, "Vzz_axis": "towards a neighbouring O", "contact_hyperfine_field_T": null}}}, "ground_state": {"method": "r²SCAN", "program": "dft", "energy_above_hull_meV_per_atom": 94, "magnetic_order": "antiferromagnetic"}, "notes_on_the_results": {"notes": ["At Ru the calculation gives a contact hyperfine field of size 43.1 T.", "By Löwdin's projections in the DFT code, Ru's d orbitals hold 5.98 electrons, and dxy + dx²−y² − (dxz + dyz)/2 − dz² is +0.12, with z along the axis of Vzz. These counts move charge from anions to cations, so they compare only between sites with like neighbours, and to about 0.03 electron. A positive imbalance makes Vzz more positive, but uneven p orbitals, which aren't counted, often outweigh it.", "The remaining notes are on the crystal's structure and ground state.", "The crystal's structure is within 0.1 Å of space group Cmmm."]}, "run_times": {"this_property": ["r²SCAN single point with electric field gradients (24 atoms, 600 k-points, spin-polarised): 1.8 min on 16 vCPUs (Intel Xeon).", "r²SCAN single point with electric field gradients on a coarser k-mesh as a check (24 atoms, 288 k-points, spin-polarised): 2.5 min on 16 vCPUs (Intel Xeon).", "r²SCAN single point (24 atoms, 120 k-points, spin-polarised): 28 s on 16 vCPUs (AMD EPYC).", "Together these used 75 vCPU-minutes."]}}